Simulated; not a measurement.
{"formula": "In4AsP3", "space_group": "Amm2", "property": "point defect", "of": {"defect": "Ge on P's site", "site": ["P", "2b", 0.5, 0, 0.371]}, "method": {"name": "HSE06 supercell at one k-point, with the atoms held where r²SCAN+rVV10 left them after a search in PBEsol, and corrected for its size", "program": "VASP 6.6.1, with our DFT code for the band gap and the permittivities, and pydefect 0.10.1 for the correction", "known_error": "Only two deep acceptors' levels were checked, which were 0.06 and 0.13 eV deeper than measured."}, "notes": ["Charges from +1 to −3 were calculated, in a supercell of 48 atoms whose images lie 11.1 Å apart. There, at one mean-value k-point, away from Γ, VASP relaxed 15 defect structures with PBEsol, and then, with r²SCAN+rVV10, the best at each charge that the defect held. A relaxation stops, often at its first step in the second functional, once it is predicted to gain under 4 meV more in the first or 8 meV in the second, and that gain is counted. One that runs out of steps may have up to 50 meV left. The size correction (after Kumagai and Oba) uses a static permittivity of 13.1 to 13.2 by axis. Of two sites it is on the one that is lowest at a charge of −1, by 0.04 eV in PBEsol. Its other charges were started only there, and on another site its levels may differ.", "Only the nearest neighbours are listed, so longer bonds may be left out."], "caution": "Some of these results are doubtful; see the notes after them.", "structure": {"cell": {"a": 4.195, "b": 8.392, "c": 11.87}, "sites": [["In", "2a", 0, 0, 0], ["In", "2a", 0, 0, 0.4955], ["In", "4e", 0.5, 0.2456, 0.2438], ["As", "2b", 0.5, 0, 0.8704], ["P", "2b", 0.5, 0, 0.371], ["P", "4d", 0, 0.2493, 0.6208]], "relaxed_in": "r²SCAN+rVV10", "starting_structure": "a calculated one from the Materials Project"}, "values": {"host_band_gap_eV": 1.1, "stable_charges": [0, -1], "further_charges_may_be_stable": true, "transition_levels": [{"charges": "0/-1", "above_valence_band_eV": null, "below_conduction_band_eV": null}]}, "ground_state": {"method": "r²SCAN+rVV10", "program": "our DFT code", "energy_above_hull_meV_per_atom": 4, "magnetic_order": "none"}, "notes_on_the_results": {"notes": ["VASP then ran HSE06 on three of the defect's structures and on the perfect cell, with the atoms held. Those are the states that were stable in r²SCAN or might become so, and the hybrid hasn't tested any other charge. The valence-band top is the perfect cell's highest level, moved by r²SCAN's step from its k-point to the true top, and the gap of 1.1 eV is HSE06's by our DFT code.", "A carrier is widely spread in the hybrid. In so small a cell its exchange with itself and the size correction then make its level too deep, so that isn't settled. In our tests such acceptors came out 0.15 to 0.35 eV deeper than measured.", "A charge of +1 isn't counted, since its last carriers are probably the band's own, which only so small a cell holds near the defect.", "As the Fermi level rises through the gap, the defect's charge seems to go from +1 to 0, then −1. (+1/0) isn't settled, and came out 0.02 eV above the valence-band top and 1.08 eV below the conduction-band bottom. (0/−1) isn't settled, and came out 0.27 eV above the valence-band top and 0.83 eV below the conduction-band bottom.", "Counting from the valence-band top, the study from r²SCAN+rVV10's energies, in the same gap, has (0/−1) at 0.14 eV.", "At a charge of −1, it has 4 In at 2.56 Å, where P had 4 In at 2.56 Å. At a charge of 0, with one unpaired electron, it has 4 In at 2.56 to 2.61 Å, where P had 4 In at 2.56 Å. At a charge of +1, it has 4 In at 2.56 to 2.65 Å, where P had 4 In at 2.56 Å.", "At a charge of +1 and 0 a carrier has a wide orbital, which in so small a cell gains up to 0.10 eV too much by exchange with itself, so it may be bound that much less.", "The remaining notes are on the crystal's structure and ground state.", "At its size, the gap in r²SCAN+rVV10 is typically 20 to 40% too narrow, by our tests, and can be under half the real one."]}, "run_times": {"this_property": ["Our DFT code, r²SCAN single point, 2 runs (8 atoms): 9 s (54 k-points) and 14 s (225 k-points) on 4 vCPUs (AMD EPYC).", "Our DFT code, r²SCAN single point with band energies (8 atoms, 120 k-points, bands at 124 k-points): 11 s on 16 vCPUs (AMD EPYC).", "Our DFT code, r²SCAN single point with band energies, 2 runs (8 atoms, bands at 4 k-points): 7 s (96 k-points) and 10 s (120 k-points) on 4 vCPUs (AMD EPYC).", "Our DFT code, HSE06 single point with band energies (8 atoms, 105 k-points, bands at 1 k-point): 61 s on 16 vCPUs (AMD EPYC).", "Our DFT code, r²SCAN DFPT Γ-point phonons, permittivity and Born charges with their ground state (8 atoms, 225 k-points, further k-points of its own for the field's response): 78 s on 16 vCPUs (AMD EPYC).", "pydefect, finite-size charge corrections, 17 runs: 1 to 3 s each on 4 vCPUs (AMD EPYC), summing to 42 s.", "Its runs, timed or not, include those on the perfect crystal, and the semilocal search for the defect's structures."]}}